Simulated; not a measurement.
{"formula": "Y3ZrFe8", "space_group": "R3m", "property": "Bader charges", "method": {"name": "r²SCAN, with Bader's analysis of the density", "program": "our DFT code", "known_error": "In our tests on over 100 crystals, our DFT code's and VASP's mean charges of an element differed by 0.01 e in the median, and by about 0.3 e at most, in perchlorates, where our DFT code's match a calculation with all the electrons."}, "notes": ["Sites are numbered by element in the order of the structure's list, and are given only where an element's atoms differ by 0.05 e or more.", "A Bader charge is not an oxidation state: in a salt it's usually smaller, and in an alloy it also counts how the atoms share the space.", "Our own script averages the atoms' charges, and gives any maximum of the density on a bond between two like atoms of a non-metal or metalloid to those atoms.", "Electrons between the atoms, as in an electride, count as an atom's unless the density has a maximum there.", "The remaining notes are on the crystal's structure and ground state.", "r²SCAN puts the magnetic metals Cr, Fe and Co too low in energy beside many of their compounds, so one that has been made can seem unstable, most of all where that element is among its competing phases.", "r²SCAN can give a metal moments that are too large, or that the real one lacks, and can choose the wrong order."], "structure": {"cell": {"a": 5.154, "c": 25.287}, "sites": [["Y", "3a", 0, 0, 0], ["Y", "3a", 0, 0, 0.1251], ["Y", "3a", 0, 0, 0.5004], ["Zr", "3a", 0, 0, 0.6252], ["Fe", "3a", 0, 0, 0.3124], ["Fe", "3a", 0, 0, 0.8127], ["Fe", "9b", 0.1659, 0.8341, 0.8975], ["Fe", "9b", 0.1678, 0.8322, 0.3942]], "relaxed_in": "r²SCAN", "starting_structure": "a calculated one from the Alexandria database"}, "values": {"mean_charges_e": {"Y": 1.41, "Zr": 1.22, "Fe": -0.68}, "charges_of_unlike_sites_e": {"Fe1": -0.64, "Fe2": -0.72, "Fe3": -0.67, "Fe4": -0.68}, "mean_basin_volumes_Å3": {"Y": 14.9, "Zr": 15.9, "Fe": 16.7}}, "ground_state": {"method": "r²SCAN", "program": "our DFT code", "energy_above_hull_meV_per_atom": 44, "magnetic_order": "ferrimagnetic"}, "run_times": {"this_property": ["Our DFT code, r²SCAN single point with Bader charges (12 atoms, 500 k-points, spin-polarised): 48 s on 16 vCPUs (AMD EPYC)."]}}